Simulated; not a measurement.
{"formula": "Ba2SrWO6", "space_group": "C2/m", "property": "point defect", "of": {"defect": "Nb on W's site"}, "method": {"name": "HSE06 supercell at one k-point, with the atoms held where r²SCAN left them after a search in PBEsol, and corrected for its size", "program": "VASP 6.6.1, with our DFT code for the band gap and the permittivities, and pydefect 0.10.1 for the correction"}, "notes": ["Charges from +1 to −1 were calculated, in a supercell of 60 atoms whose images lie 10.4 Å apart. There, at one mean-value k-point, away from Γ, VASP relaxed ten defect structures with PBEsol, and then, with r²SCAN, the best at each charge that the defect held. A relaxation stops, often at its first step in the second functional, once it is predicted to gain under 4 meV more in the first or 8 meV in the second, and that gain is counted. One that runs out of steps may have up to 50 meV left. The size correction (after Kumagai and Oba) uses a static permittivity of 19 to 31 by axis.", "Where Nb has a partly filled d or f shell, its levels are less sure, since its structures and spins come from semilocal functionals, and a hybrid too can misplace such a shell.", "This Nb has no valence electron left to give once the defect's charge is −1, so at +1 the further holes are on the host's atoms. Only the nearest neighbours are listed, so longer bonds may be left out.", "In such a compound of W, HSE06's gap may be too wide as well as too narrow, and the levels' depths err with it.", "The remaining notes are on the crystal's structure and ground state.", "In a wide-gap oxide of Ti, V, Nb, Ta, Mo or W, the gap in r²SCAN is typically 0 to 15% below the measured edge of absorption, by our tests."], "caution": "Some of these results are doubtful; see the notes after them.", "structure": {"cell": {"a": 10.444, "b": 6.036, "c": 6.138, "beta": 125.03}, "sites": [["Ba", "4i", 0.2477, 0, 0.7409], ["Sr", "2a", 0, 0, 0], ["W", "2d", 0, 0.5, 0.5], ["O", "4i", 0.2815, 0, 0.2089], ["O", "8j", 0.0404, 0.2749, 0.3233]], "relaxed_in": "r²SCAN", "starting_structure": "a calculated one from the Materials Project"}, "values": {"host_band_gap_eV": 4.3, "stable_charges": null, "transition_levels": [{"charges": "+1/-1", "above_valence_band_eV": null, "below_conduction_band_eV": null}]}, "ground_state": {"method": "r²SCAN", "program": "our DFT code", "energy_above_hull_meV_per_atom": 0, "magnetic_order": "none"}, "notes_on_the_results": {"notes": ["VASP then ran HSE06 on three of the defect's structures and on the perfect cell, with the atoms held. Those are the states that were stable in r²SCAN or might become so, with any other spin that lay lowest in PBEsol but that neither of the two could hold, and the hybrid hasn't tested any other charge. The valence-band top is the perfect cell's highest level, moved by r²SCAN's step from its k-point to the true top, and the gap of 4.3 eV is HSE06's by our DFT code. These values leave out spin–orbit coupling, which narrows the ground state's gap by 0.02 eV.", "The study in r²SCAN has these doubts. At a charge of +1, but for the move of the valence-band top to HSE06's, holes are bound hardly more deeply than in the perfect crystal, if at all, and may lie on the host. So that charge isn't counted. Whether a charge more positive than −1 is stable isn't known, since that turns on an energy that this method can't give. The hybrid ran only on its structures, so a level beside a charge of +1 isn't settled here either.", "As the Fermi level rises through the gap, the defect's charge seems to go from +1 to −1. (+1/−1) isn't settled, and came out 1.23 eV above the valence-band top and 3.07 eV below the conduction-band bottom. It takes more than one electron at once (negative U), and there the charge 0 lies 0.29 eV higher.", "Counting from the valence-band top, the study from r²SCAN's energies, in the same gap, has (+1/−1) at 1.17 eV. Not all of that study's levels are settled.", "At a charge of −1, it has 6 O at 2.01 Å, where W had 6 O at 1.93 Å. At a charge of +1, it has 6 O at 1.89 to 2.21 Å, where W had 6 O at 1.93 Å, and one O atom has moved 1.0 Å off its site, and two O have formed a bond of 1.50 Å.", "At a charge of +1, HSE06 leaves a force of 0.8 eV/Å, net of any in the perfect cell, on an atom, so that state might gain up to some tenths of an eV by relaxing."], "on_the_method": {"known_error": "Only two deep acceptors' levels were checked, which were 0.06 and 0.13 eV deeper than measured."}}, "run_times": {"this_property": ["Our DFT code, r²SCAN single point (10 atoms, 4×4×4 k-mesh): 9 s on 4 vCPUs (AMD EPYC).", "Our DFT code, HSE06 single point with band energies (10 atoms, 3×3×3 k-mesh, bands at 5 k-points): 32 s on 16 vCPUs (AMD EPYC).", "Our DFT code, r²SCAN single point with band energies (10 atoms, 5×5×5 k-mesh, bands at 4 k-points): 13 s on 4 vCPUs (AMD EPYC).", "Our DFT code, r²SCAN DFPT Γ-point phonons, permittivity and Born charges with their ground state (10 atoms, 4×4×4 k-mesh, further k-points of its own for the field's response): 24 s on 16 vCPUs (AMD EPYC).", "pydefect, finite-size charge corrections, 11 runs: 2 s each on 4 vCPUs, summing to 22 s.", "Its runs, timed or not, include those on the perfect crystal, and the semilocal search for the defect's structures."]}}